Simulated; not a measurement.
{"formula": "NaAlOS", "space_group": "Pmc2_1", "property": "Bader charges", "method": {"name": "r²SCAN, with Bader's analysis of the density", "program": "our DFT code", "known_error": "In our tests on over 100 crystals, our DFT code's and VASP's mean charges of an element differed by 0.01 e in the median, and by about 0.3 e at most, in perchlorates, where our DFT code's match a calculation with all the electrons."}, "notes": ["A Bader charge is not an oxidation state: in a salt it's usually smaller, and in an alloy it also counts how the atoms share the space.", "Our own script averages the atoms' charges, and gives any maximum of the density on a bond between two like atoms of a non-metal or metalloid to those atoms.", "The remaining notes are on the crystal's structure and ground state.", "The gap in r²SCAN is typically 20 to 30% too narrow, by our tests."], "structure": {"cell": {"a": 3.635, "b": 7.071, "c": 5.508}, "sites": [["Na", "2a", 0, 0.2035, 0], ["Al", "2b", 0.5, 0.3845, 0.416], ["O", "2b", 0.5, 0.4138, 0.0988], ["S", "2a", 0, 0.2026, 0.5061]], "relaxed_in": "r²SCAN", "starting_structure": "a calculated one from the Open Quantum Materials Database"}, "values": {"mean_charges_e": {"Na": 0.87, "Al": 2.48, "O": -1.72, "S": -1.62}, "mean_basin_volumes_Å3": {"Na": 9.5, "Al": 4.2, "O": 19.4, "S": 37.5}}, "ground_state": {"method": "r²SCAN", "program": "our DFT code", "energy_above_hull_meV_per_atom": 60, "magnetic_order": "none"}, "run_times": {"this_property": ["Our DFT code, r²SCAN single point with Bader charges (8 atoms, 280 k-points): 7 s on 4 vCPUs (AMD EPYC)."]}}